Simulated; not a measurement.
{"formula": "AgHgI2", "space_group": "P-1", "property": "electric field gradients and quadrupole couplings", "method": {"name": "r²SCAN+rVV10", "program": "dft", "known_error": "These runs use's own PAW data, which differ from the ground state's."}, "notes": ["The gradients are for atoms at rest. Vzz is the tensor's principal value of largest size. A coupling is the size of eQVzz/h, for the isotope's tabulated quadrupole moment Q (Stone, IAEA, INDC(NDS)-0833, 2021). A site's number counts its element's sites in the structure's order.", "Spin–orbit coupling is left out, which can move the gradients at and beside Hg and I. In our tests it moved some heavy elements' by next to nothing, and Bi's in Bi₂Se₃ by over half.", "We haven't compared a gradient at Hg with measurement, so the known error doesn't cover it.", "The remaining notes are on the crystal's structure and ground state.", "r²SCAN+rVV10 puts Cu's and Ag's filled d levels too high, so such a compound's gap is typically 1 to 2 eV too narrow, and can close."], "caution": "Some of these results are doubtful; see the notes after them.", "values": {"sites": {"Ag": {"Vzz_1e21_V_per_m2": 1.29, "asymmetry": 0.93}, "Hg": {"Vzz_1e21_V_per_m2": -55.1, "asymmetry": 0.05, "Vzz_axis": "along its bonds to Hg and I", "isotope": "201Hg", "quadrupole_coupling_size_MHz": 515, "highest_NQR_line_MHz": 258}, "I1": {"Vzz_1e21_V_per_m2": 47.6, "asymmetry": 0.43, "isotope": "127I", "quadrupole_coupling_size_MHz": 792, "highest_NQR_line_MHz": 230}, "I2": {"Vzz_1e21_V_per_m2": -25.7, "asymmetry": 0.69, "isotope": "127I", "quadrupole_coupling_size_MHz": 428, "highest_NQR_line_MHz": 119}}}, "structure": {"cell": {"a": 4.517, "b": 7.688, "c": 8.478, "alpha": 89.62, "beta": 74.83, "gamma": 72.55}, "sites": [["Ag", "2i", 0.1788, 0.1244, 0.0196], ["Hg", "2i", 0.3711, 0.8756, 0.5587], ["I", "2i", 0.0586, 0.6341, 0.6867], ["I", "2i", 0.2799, 0.7745, 0.1649]], "relaxed_in": "r²SCAN+rVV10", "starting_structure": "a calculated one from the Alexandria database"}, "ground_state": {"method": "r²SCAN+rVV10", "program": "dft", "energy_above_hull_meV_per_atom": 6, "magnetic_order": "none"}, "notes_on_the_results": {"notes": ["Where the asymmetry is near 1, Vzz's sign and axis say little."]}, "run_times": {"this_property": ["r²SCAN+rVV10 single point with electric field gradients (8 atoms, 168 k-points): 38 s on 4 vCPUs (Intel Xeon)."]}}